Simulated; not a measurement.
{"formula": "KPt2Se3", "space_group": "R-3m", "property": "effective masses", "method": {"name": "r²SCAN+rVV10 without spin–orbit coupling or phonons, as the bare bands' conductivity masses, averaged over each edge's carriers at 300 K", "program": "The DFT code and BoltzTraP2 26.3.1", "known_error": "In our tests against HSE06 with spin–orbit coupling, r²SCAN's mean masses were 8% off for the electrons of 12 semiconductors and 13% off for the holes of nine, which were mostly too light."}, "notes": ["A carrier's mass is the harmonic mean over directions.", "The distance to the next band is the least at one k-point, among the states within 0.1 eV of the edge.", "Spin–orbit coupling on its heavy atoms can change the masses markedly.", "Coordinates of k are in the reciprocal axes of the conventional cell.", "The remaining notes are on the crystal's structure and ground state.", "With spin–orbit coupling a gap in r²SCAN+rVV10 is usually too narrow, so it needn't be nearer the real one than the gap without."], "caution": "The crystal's structure or ground state is in some doubt; see the notes after the results.", "structure": {"cell": {"a": 7.38, "c": 18.988}, "sites": [["K", "6c", 0, 0, 0.2008], ["Pt", "3a", 0, 0, 0], ["Pt", "9e", 0.5, 0, 0], ["Se", "18h", 0.1626, 0.8374, 0.6003]], "relaxed_in": "r²SCAN+rVV10", "starting_structure": "a calculated one from the Materials Project"}, "values": {"electron_mass_mₑ": 0.37, "electron_masses_by_direction_mₑ": {"in the ab plane": 0.32, "along c": 0.53}, "electron_density_of_states_mass_mₑ": 0.8, "effective_density_of_conduction_states_at_300_K_per_cm3": 1.8e+19, "conduction_bottom_at": "zone-boundary point k = (0, 0.5, 1)", "distance_to_the_next_conduction_band_eV": 0.38, "hole_mass_mₑ": 1.3, "hole_masses_by_direction_mₑ": {"in the ab plane": 1.4, "along c": 1.1}, "hole_density_of_states_mass_mₑ": 3.6, "effective_density_of_valence_states_at_300_K_per_cm3": 1.7e+20, "valence_top_at": "zone-boundary point k = (0, 0.5, 1)", "distance_to_the_next_valence_band_eV": 0.21}, "ground_state": {"method": "r²SCAN+rVV10", "program": "dft", "energy_above_hull_meV_per_atom": 0, "magnetic_order": "none"}, "notes_on_the_results": {"notes": ["The remaining notes are on the crystal's structure and ground state.", "At its size, the gap in r²SCAN+rVV10 is typically 20 to 40% too narrow, by our tests, and can be under half the real one."]}, "run_times": {"this_property": ["r²SCAN+rVV10 single point with band energies (12 atoms, 3×3×3 k-mesh, bands at 32 k-points): 19 s on 4 vCPUs (AMD EPYC).", "r²SCAN+rVV10 single point with band energies, 5 runs (12 atoms, 3×3×3 k-mesh): from 12 s (bands at 169 k-points) to 17 s (bands at 320 k-points) on 16 vCPUs (AMD EPYC), summing to 76 s.", "BoltzTraP2, band interpolation and Boltzmann transport (12 atoms, 6 bands, 595 irreducible k-points): 14 s on 4 vCPUs (Intel Xeon).", "Together these used 22 vCPU-minutes."]}}